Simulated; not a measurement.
{"formula": "Sr2Pd5As4", "space_group": "Fmmm", "property": "optical response and colour of a metal", "method": {"name": "r²SCAN", "program": "dft", "known_error": "In our tests on 21 metals, its reflectance near 633 nm missed the measured one by 4 percentage points in the median, but by 19 to 28 in copper, TiN and AuAl₂, and in an earlier test by 38 in VN."}, "notes": ["The spectrum is that of independent particles, without local fields or spin–orbit coupling. The free electrons' damping isn't calculated, but taken as 0.1 eV. The transitions between bands are smeared by 0.1 eV, and their lifetimes, which would smooth peaks and dips, are left out.", "A reflectance is a flat surface's at normal incidence, and the colour is that of its mirror reflection in daylight. They and ε are means over polarisations. The film is free-standing and has that mean ε, and the sunlight is AM1.5G. The sphere is far smaller than the wavelength, and a value for a range is a mean over photon energy.", "The lowest plasmon is taken as the first energy at which ε₁ rises through zero with an ε₂ under 2, or under 5 if that zero is sharp. The strongest peak of energy loss can lie far higher. Over 8 eV ε₁ often grazes zero, so the plasmon can be many eV wide, and another zero could have counted. Its energy hasn't been tested against measurement."], "values": {"unscreened_plasma_energy_of_free_electrons_eV": 2.76, "least_unscreened_plasma_energy_over_polarisations_eV": 2.42, "polarisation_of_plasmon_and_onset": "along a", "lowest_plasmon_eV": 12.3, "interband_onset_eV": null, "reflectance_percent": {"450 nm": 39, "550 nm": 47, "633 nm": 46, "650 nm": 46}, "permittivity_at_633_nm": {"ε1": -0.57, "ε2": 14}, "interband_ε2": {"0.5 eV": 42, "0.75 eV": 38, "1 eV": 35, "1.25 eV": 28, "1.5 eV": 18, "2 eV": 14, "3 eV": 7.8, "5 eV": 6.9}, "plasmonic_quality_−ε1/ε2_at_633_nm": 0.04, "colour_CIELAB": {"L*": 74, "a*": -3, "b*": 8, "C*": 8}, "sunlight_absorbed_by_an_opaque_piece_percent": 48, "daylight_through_a_10_nm_film_percent": 36, "width_of_hyperbolic_range_eV": 0.0, "absorption_of_a_small_sphere_in_water_um2_per_um3": {"400 to 700 nm": 22, "700 to 1350 nm": 7.5}, "mean_interband_ε2_from_800_to_2500_nm": 31}, "structure": {"cell": {"a": 5.855, "b": 10.506, "c": 14.72}, "sites": [["Sr", "8i", 0, 0, 0.3595], ["Pd", "4a", 0, 0, 0], ["Pd", "8e", 0.25, 0.25, 0], ["Pd", "8f", 0.25, 0.25, 0.25], ["As", "16m", 0, 0.1594, 0.1251]], "relaxed_in": "r²SCAN", "starting_structure": "a calculated one from the Alexandria database"}, "ground_state": {"method": "r²SCAN", "program": "dft", "energy_above_hull_meV_per_atom": 106, "magnetic_order": "none"}, "notes_on_the_results": {"notes": ["The free electrons' plasma energy is 2.76 eV (3.0 along a, 2.4 along b and 2.8 along c). The plasmon is given for light polarised along a, where the crystal conducts best. That polarisation's ε₁ first rises through zero at 0.58 eV, but with an ε₂ of 25 that is too damped to count as a plasmon. The lowest zero that is sharp, or has little loss, is the plasmon at 12.30 eV.", "For light polarised along a, the ε₂ of the transitions between bands is already over 1 at 0.3 eV, the lowest energy that is looked at, so no onset is given. A clear window, in which it stays under 1 just above the plasmon, is looked for only where the plasmon lies under 5 eV.", "At 633 nm, by axis, ε is 1.9 + 8.8i along a, 0.64 + 12i along b and −4.3 + 21i along c. Depending on the polarisation, it reflects 36% along a, 44% along b and 59% along c, a contrast of 22 points by the unrounded values.", "The absorption of a small sphere of it in water has no strong, clear peak between 0.5 and 5 eV, but rises to 50 μm² per μm³ by 5 eV. The sphere's plasmon needs ε₁ near −3.5 and a small ε₂.", "From 1.80 eV to 4.74 eV, ε₁ is negative for one polarisation and positive for another, and that is the widest of several such stretches. But to count as hyperbolic it has to be larger in size than ε₂ in both, and no such range is 0.05 eV wide. Within that stretch it comes nearest at 2.25 eV, where ε is 4.1 + 9.5i along a, −1.0 + 9.9i along b and −6.7 + 16i along c."]}, "run_times": {"this_property": ["r²SCAN single point with independent-particle optics (11 atoms, 256 k-points, 128-point k-mesh for the optics, 186 bands, k·p interpolation between the k-points): 4.5 min on 4 vCPUs (Intel Xeon)."]}}